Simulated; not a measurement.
{"formula": "OsTe2", "space_group": "Pnnm", "property": "band gap", "method": {"name": "HSE06, without phonons or spin–orbit coupling, but for the values that name the coupling", "program": "dft"}, "notes": ["HSE06's band edges were sought on its k-mesh, at points where the ground state's bands lie at or near their edges, and where its own levels pointed to a narrower gap. So a place that symmetry doesn't fix is usually taken from those bands, and is only rough.", "The change that spin–orbit coupling makes to the gap is from HSE06 made self-consistent with it.", "Coordinates of k are in the reciprocal axes of the conventional cell."], "values": {"band_gap_eV": 1.12, "gap_type": "indirect", "valence_top_at": "near k = (0.36, 0, 0)", "conduction_bottom_at": "near k = (0, 0.28, 0)", "least_direct_gap_eV": 1.59, "least_direct_gap_at": "near k = (0, 0.28, 0)", "band_gap_with_spin_orbit_eV": 1.06, "least_direct_gap_with_spin_orbit_eV": 1.63}, "structure": {"cell": {"a": 5.32, "b": 6.436, "c": 4.072}, "sites": [["Os", "2a", 0, 0, 0], ["Te", "4g", 0.2224, 0.367, 0]], "relaxed_in": "r²SCAN", "starting_structure": "a calculated one from the Materials Cloud three-dimensional crystals database, as copied in the data set Massive Atomic Diversity"}, "ground_state": {"method": "r²SCAN", "program": "dft", "energy_above_hull_meV_per_atom": 0, "band_gap_eV": 0.75, "band_gap_with_spin_orbit_eV": 0.72, "magnetic_order": "none"}, "notes_on_the_results": {"on_the_method": {"known_error": "In our tests on 13 compounds of Ru, Rh or Os without moments, to which it gave under 2.3 eV, HSE06's gap was always wider than the measured one, by 0.35 eV on average."}}, "run_times": {"this_property": ["HSE06 single point with band energies, 2 runs (6 atoms): 7 s (36 k-points, bands at 3 k-points) and 27 s (128 k-points, bands at 6 k-points) on 16 vCPUs (AMD EPYC).", "HSE06 single point (6 atoms, 128 k-points): 33 s on 16 vCPUs (AMD EPYC).", "HSE06+SOC single point with band energies (6 atoms, 36 k-points, bands at 3 k-points): 63 s on 16 vCPUs (AMD EPYC).", "Together these used 35 vCPU-minutes."]}}